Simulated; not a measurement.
{"formula": "MnS2", "space_group": "Pa-3", "property": "relaxed structure and ground state", "method": {"name": "OFR2", "program": "VASP 6.6.1", "in_general": "The crystal is relaxed with density functional theory in VASP, a plane-wave PAW code, using OFR2, a meta-GGA functional that takes the density's Laplacian in place of the orbitals' kinetic energy, with spin. DFT starts from a learned potential's guess (PET-MAD or PET-OMat) where that lies near the starting structure, and from the starting structure too where the guess goes far. A few collinear magnetic orders are tried wherever a moment survives, and the relaxation keeps the starting symmetry unless such an order lowers it. All this is at 0 K, for perfectly ordered crystals, without zero-point energy, spin–orbit coupling, a Hubbard U or long-range dispersion forces. VASP gives the energies, forces and stresses, and our own optimiser moves the atoms and the cell, with the stress corrected for the finite cutoff. In our tests 14 of 17 magnets with up to four atoms gave a result, for 4 to 38 core-hours each, and most larger ones hadn't after three hours on 16 CPUs. Its stress missed its energy's slope by enough to move the volumes of elemental H, Mn and Fe by 4 to 5%, and its forces on Zr were noisy by up to 0.08 eV/Å. Two elements that it doesn't take here converged in it to energies that seem too low by over 0.1 eV per atom, and a compound could do the same.", "caveats": ["In our tests this functional took one or more elements, which it isn't run on, to energies that seem too low by over 0.1 eV per atom. A compound could do the same."]}, "structure": {"cell": {"a": 5.945}, "sites": [["Mn", "4a", 0, 0, 0], ["S", "8c", 0.3975, 0.3975, 0.3975]], "relaxed_in": "OFR2", "starting_structure": "a measured one from the Crystallography Open Database", "before_relaxation": {"space_group": "Pa-3", "cell": {"a": 6.097}, "sites": [["Mn", "4a", 0, 0, 0], ["S", "8c", 0.4012, 0.4012, 0.4012]]}}, "values": {"volume_Å3_per_atom": 17.51, "density_g_per_cm3": 3.76, "formation_energy_eV_per_atom": -0.498, "band_gap_eV": 0.4, "least_direct_gap_eV": 0.63, "magnetic_order": "antiferromagnetic", "net_spin_moment_μB_per_formula_unit": 0.0, "largest_atomic_spin_moment_μB": 4.02}, "measured": ["The calculation began from the structure of COD 9008044 (Zeitschrift fur Kristallographie 89 182 1934)."], "notes_on_the_results": {"notes": ["Relaxed MnS₂: space group Pa-3, 12 atoms in the primitive cell, 17.51 Å³ per atom, 3.76 g/cm³", "Neighbours: Mn has 6 S at 2.52 Å [MnS₆ octahedron, angles 87 to 93°]. S has 1 S at 2.11 Å and 3 Mn at 2.52 Å.", "Formation energy: −0.498 eV per atom, from antiferromagnetic γ-Mn (space group I4/mmm, not its usual form) and orthorhombic S₈ (space group Fddd).", "Magnetism: antiferromagnetic, with no net moment. Spins are opposed in 2/3 of the Mn–Mn pairs at 4.20 Å and in 1/3 at 5.95 Å. The moments within atomic spheres, whose radii are about 0.4 of each atom's shortest bond and so grow with it, are Mn ±4.02 μB.", "This is the lowest state found from seven collinear starts. On the structure relaxed from parallel spins, rougher runs with fewer k-points give the states these energies in meV per Mn, by the share of Mn–Mn pairs that are opposed: this order (2/3 at 4.27 Å and 1/3 at 6.04 Å), −174; 2/3 at 4.27 Å and none at 6.04 Å, −167; half at 4.27 Å and all at 6.04 Å, −149; half at 4.27 Å and 2/3 at 6.04 Å, −146; parallel, 0. With each relaxed and with the full k-points, this state lies 198 meV per Mn below parallel spins. The list leaves out further states, from −125 up. In the list, the state at 0 is a metal.", "This order shifts atoms by up to 0.03 Å, which is averaged out in the structure above. Before that averaging, Mn has 6 S at 2.49 to 2.55 Å.", "Band gap (OFR2): 0.40 eV, indirect. The least direct gap is 0.63 eV. That is in the zone of the magnetic cell, which is twice as large as the crystal's primitive cell and folds its bands."]}, "run_times": {"this_calculation": ["The learned potential PET-OMat, first guess at the structure, which DFT may not use (12 atoms): 10 s on 4 vCPUs (Intel Xeon).", "VASP, OFR2 single point, 3 runs (12 atoms, spin-polarised, light settings): from 2.4 min (3×3×3 k-mesh) to 6.4 min (128 k-points) on 4 vCPUs (AMD EPYC), summing to 14 min.", "VASP, OFR2 single point, 11 runs (spin-polarised): from 3.7 min (12 atoms, 108 k-points, light settings) to 34 min (24 atoms, 64 k-points) on 16 vCPUs, summing to 2.2 h.", "The learned potential PET-OMat, finite-difference Hessian to precondition DFT's relaxation, 3 runs: from 8 s (12 atoms) to 10 s (24 atoms) on 4 vCPUs (AMD EPYC), summing to 27 s.", "VASP, OFR2 relaxation, 3 runs (spin-polarised): from 14 min (12 atoms, 54 k-points, 4 steps) to 47 min (24 atoms, 24 k-points, 4 steps) on 16 vCPUs (AMD EPYC), summing to 79 min.", "VASP, OFR2 single point with band energies (24 atoms, 64 k-points, bands at 162 k-points, spin-polarised): 72 min on 32 vCPUs (AMD EPYC).", "Together these used 95 vCPU-hours."]}}